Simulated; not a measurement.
{"property": "adsorption energy", "adsorbate": "CO", "adsorbate_name": "carbon monoxide", "adsorbate_formula": "CO", "surface": "bare IrO₂(110)", "series": ["Adsorption of CO on the bare (110) faces of rutile oxides, changing the metal"], "definition": "The energy of the slab with one adsorbate, less those of the relaxed clean slab and the free adsorbate, so that a negative one means binding. It has no zero-point, thermal or spin–orbit term.", "method": "Plane-wave PAW DFT, with a dipole correction and Gaussian smearing of 0.2 eV, extrapolated to none. r²SCAN+rVV10 relaxed the slabs at a cutoff of 570 eV with a shifted 2×2 mesh, and their energies are single points with a Γ-centred 3×3 mesh. rev-vdW-DF2, vdW-DF2 and RPBE each relaxed the lowest structure and its references again, with no search of its own (so a looser form may be lower in it) and with the slab scaled to its own lattice, at 510 eV (570 for vdW-DF2). The free adsorbate is in a box, at Γ with 0.01 eV of smearing. The DFT code's cutoffs are the middle of a smooth edge, and its single points have its search for lower electronic states. The slab's runs have no spin.", "slab": "The slab was cut from the bulk crystal, with 3 trilayers. The lowest is held at the bulk's places. Its cell has 72 O and 36 Ir, and one adsorbate on one side, which is 0.83 per nm².", "search": "The learned potential PET-MAD with D3 and another learned potential proposed poses from 208 starts and 24 further moves. DFT took a few steps in 7 trials, and went on to relax 1. The search was for the whole molecule, and didn't look for its reactions, whose products may lie much lower. Starts were put in contact, so a barrier may lie between the gas and a structure here.", "known_errors": "Against 5 measured energies of small molecules on RuO₂, IrO₂ and TiN, r²SCAN+rVV10 failed our check. It missed them by 0.47 eV on average (41% of their mean), mostly binding too strongly. The other methods' errors in the energies were 31% in rev-vdW-DF2, 17% in vdW-DF2 and 36% in RPBE. Against the RPA on its own structures, on Cu, Ru, Mo and TiN, r²SCAN+rVV10 bound molecules more strongly by 0.42 eV on average (44%, in 38 cases), and atoms and radicals by 0.45 eV (12%, in 17). rev-vdW-DF2 did so by 21% and 13%. In 70 random cases, two searches that were at least as thorough as this one differed by over 0.05 eV in five (by up to 1.2 eV, or about 50%), and in a sixth only one of them found a minimum with the molecule whole. So a lower structure is missed in a few per cent or more. In 25 cases, 1.3 to 2 times the area moved the energy by 0.02 eV on average (1%), and 0.19 at most. On ten metallic faces two more held layers moved CO's and O's energies by 0.06 eV on average (2%), and by 0.13 at most.", "notes": ["This thin slab shears by about 0.2 Å across its rows, which a thick one may not."], "adsorption_energy_eV": {"r²SCAN+rVV10": -2.64, "rev-vdW-DF2": -2.41, "vdW-DF2": -1.94, "RPBE": -1.98}, "agreement": "The 4 functionals agree on the sign. They span 0.70 eV, or 27% of r²SCAN+rVV10's value.", "log10_of_the_desorption_rate_per_s": {"about": "Only an estimate, which takes the binding energy for the barrier. Its prefactor of 1e15 per second is assumed, and could be off by two or three powers of ten. Each 0.1 eV of error in the energy is about another, and r²SCAN+rVV10 mostly binds too strongly, so the true rate is probably higher, and may lie outside the range. A reaction may come first.", "150 °C": {"r²SCAN+rVV10": -16, "range_over_the_functionals": [-16, -8]}, "300 °C": {"r²SCAN+rVV10": -8, "range_over_the_functionals": [-8, -2]}}, "in_r²SCAN+rVV10": {"geometry": {"about": "A bond here is a distance within 0.4 Å of the sum of two covalent radii, or 0.3 Å with H.", "binding": "Its C is bonded to 1 Ir of the surface.", "bonds_to_the_surface": {"adsorbate C to surface Ir (which had 5 O among its neighbours)": {"ang": [1.85], "bond_index_ICOBI": [1.05]}}, "height_of_its_lowest_C_over_the_outermost_O_ang": 0.76, "its_most_changed_bonds_free_and_adsorbed_ang": {"C–O": [[1.126, 1.138]]}, "largest_move_in_the_slab_but_for_H_ang": {"Ir": 0.17}, "shortest_distance_to_its_periodic_images_ang": 11.4}, "parts_of_the_energy_eV": {"straining_the_slab": 0.36, "straining_the_adsorbate": 0.01, "joining_the_two_in_those_shapes": -3.01}, "rVV10's_term_within_the_whole_eV": -0.16, "bader_charges_e": {"net_on_the_adsorbate's_atoms": -0.01, "at_its_closest_bonds_before_and_after": {"adsorbate C": [1.21, 1.12], "surface Ir (which had 5 O among its neighbours)": [1.64, 1.64]}}, "dipole_of_the_free_adsorbate_debye": 0.18, "work_function_clean_and_covered_eV": [6.08, 6.09], "d_band_centre_of_the_clean_site_from_the_fermi_level_eV": {"Ir": -1.92}, "vibrations": {"about": "Harmonic and unscaled. The slab is fixed. Modes against the surface are rough, and those under 100 cm⁻¹ aren't listed.", "free_per_cm": [2196], "adsorbed_per_cm": [2125, 567, 526, 485], "change_of_zero_point_energy_on_adsorption_eV": 0.1}, "structure": {"about": "In Å, from the slab's nearest atom, with z along the outward normal.", "cell_ang": [[11.395, 0.0, 0.0], [-4.374, 10.522, 0.0], [0.0, 0.0, 26.0]], "adsorbate": ["C -0.04 -0.07 1.85", "O -0.07 -0.10 2.99"], "nearest_atoms_of_the_slab": ["Ir 0.00 0.00 0.00", "O -2.01 -0.12 -0.13", "O 0.66 -1.91 -0.13", "O -0.66 1.91 -0.05", "O 2.01 0.12 -0.05", "O -1.74 -2.60 1.09", "O 1.76 2.63 1.09", "Ir -2.64 1.75 -0.19", "Ir 2.63 -1.76 -0.19", "O 0.08 0.11 -2.04"]}}, "as_the_other_functionals_relaxed_it": {"rev-vdW-DF2": {"lattice_longer_by_percent": 0.6, "bond_from_its_C_to_Ir_ang": 1.86}, "vdW-DF2": {"lattice_longer_by_percent": 3.3, "bond_from_its_C_to_Ir_ang": 1.9}, "RPBE": {"lattice_longer_by_percent": 1.7, "bond_from_its_C_to_Ir_ang": 1.86}}, "orbital_levels_from_the_vacuum_eV": {"about": "An empty level within 1.2 eV of the vacuum is left out.", "r²SCAN+rVV10": {"free_adsorbate": {"highest_filled": -9.43, "lowest_empty": -1.61}}}, "runs_below": "They are those on the slab with its adsorbate, and any that ran out of memory. The references' had like inputs, and are left out with their warnings. The first steps were stopped after six on purpose, which the DFT code can call a failure.", "run_times": ["relaxations with a learned potential, and not DFT (110 atoms): 21 s on one shared H100.", "search for poses with the learned potential PET-MAD-S 1.6.0 and D3 (110 atoms): 871 s on 16 vCPUs (AMD EPYC).", "r²SCAN+rVV10 first steps from several poses in the DFT code, 2 runs (110 atoms): 887 to 1,518 s each on 8 vCPUs (Intel Xeon).", "r²SCAN+rVV10 relaxation (110 atoms): 436 s on 8 vCPUs (Intel Xeon).", "r²SCAN+rVV10 forces at displaced structures, for vibrations, in the DFT code (110 atoms): 1,135 s on 8 vCPUs (AMD EPYC).", "run in the DFT code that needed more memory, 2 runs: 406 to 945 s each on 8 vCPUs (AMD EPYC, Intel Xeon).", "r²SCAN+rVV10 single point (110 atoms): 1,175 s on 16 vCPUs (Intel Xeon).", "rev-vdW-DF2 relaxation (110 atoms): 246 s on 8 vCPUs (Intel Xeon).", "rev-vdW-DF2 single point (110 atoms): 137 s on 8 vCPUs (AMD EPYC).", "vdW-DF2 relaxation (110 atoms): 177 s on 8 vCPUs (AMD EPYC).", "vdW-DF2 single point (110 atoms): 91 s on 16 vCPUs (Intel Xeon).", "RPBE relaxation (110 atoms): 223 s on 8 vCPUs (Intel Xeon).", "RPBE single point (110 atoms): 121 s on 16 vCPUs (Intel Xeon)."]}